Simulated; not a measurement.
{"formula": "Y2TiPd9", "space_group": "P4/mmm", "property": "orbital make-up of the electronic states", "method": {"name": "r²SCAN, with Löwdin's projections of the states", "program": "our DFT code", "known_error": "In our tests on 61 crystals, our DFT code and VASP agreed within 0.05 eV on a centre and 1 point on a share nine times in ten, but another choice of orbitals often changes a share by 10 to 60% of itself, and typically moves a centre by 0.1 eV, or by 0.3 for an early metal's d and 0.7 for a metal's p."}, "notes": ["Our DFT code projects the states on free atoms' orbitals, made orthogonal by Löwdin's method, and our own script averages over energy, so counts and shares are approximate.", "A shell's centre is the mean energy of the middle 80% of its filled states, over all its element's atoms, and its marks are the means around their 10% and 90% points. Its count includes its share of the bonds, so a formally empty shell has one too.", "Energies are from the Fermi level, and states are counted down to −12 eV, or −17 for Y 4d and Ti 3d. A shell may have gaps between its marks, so its centre is a mean and needn't be a level. Weight in a distant band can pull a mark far out, and the centre too.", "Densities of states are of both spins, and are converged to about 5%, except beside narrow peaks and in dips. Those at the Fermi level are averaged over about 0.1 eV, so beside a steep edge they take in its tail.", "The rest of the states lies in shells that aren't named, such as most elements' outer s, or in no orbital, as between the atoms. Most metals' empty p shells aren't projected on, so their neighbours' counts and shares take in part of that weight.", "The d shell of Y is wide enough to take in part of the neighbours' states, so its weight in the filled states and at the Fermi level can be too high."], "values": {"filled_shells": {"Y 4d": {"electrons_per_atom": 2.0, "centre_eV": -2.81, "lower_mark_eV": -4.5, "upper_mark_eV": -0.5}, "Ti 3d": {"electrons_per_atom": 2.6, "centre_eV": -2.52, "lower_mark_eV": -4.7, "upper_mark_eV": -0.4}, "Pd 4d": {"electrons_per_atom": 9.3, "centre_eV": -2.79, "lower_mark_eV": -4.4, "upper_mark_eV": -1.1}}, "states_at_the_fermi_level_per_eV_per_atom": 0.32, "mean_states_per_eV_per_atom_in_ranges_from_the_fermi_level": {"−1.5 to 0 eV": 0.93, "−0.3 to 0 eV": 0.54, "0 to 0.3 eV": 0.24, "0 to 1.5 eV": 0.51}, "shares_at_the_fermi_level_percent": {"Pd 4d": 27, "Ti 3d": 21, "Y 4d": 17, "the rest": 35}, "states_at_the_fermi_level_per_eV_per_atom_of_its_element": {"Y 4d": 0.34, "Ti 3d": 0.82, "Pd 4d": 0.11}}, "structure": {"cell": {"a": 4.032, "c": 12.066}, "sites": [["Y", "2g", 0, 0, 0.3291], ["Ti", "1a", 0, 0, 0], ["Pd", "1c", 0.5, 0.5, 0], ["Pd", "2e", 0, 0.5, 0.5], ["Pd", "2h", 0.5, 0.5, 0.3265], ["Pd", "4i", 0, 0.5, 0.1519]], "relaxed_in": "r²SCAN", "starting_structure": "a calculated one from the Alexandria database"}, "ground_state": {"method": "r²SCAN", "program": "our DFT code", "energy_above_hull_meV_per_atom": 3, "magnetic_order": "none"}, "notes_on_the_results": {"notes": ["Within 1.5 eV of the Fermi level the density of states, per eV and atom and averaged over about 0.1 eV, is highest (1.51) at +1.30 eV. Within 1.5 eV of the Fermi level it is lowest (0.10) at +0.70 eV."]}, "run_times": {"this_property": ["Our DFT code, r²SCAN single point with density of states (12 atoms, 243 k-points, 1,536-point k-mesh for the density of states): 27 s on 16 vCPUs (AMD EPYC)."]}}